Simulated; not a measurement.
{"formula": "Zr6Ni7Al16", "space_group": "Fm-3m", "property": "electron–phonon coupling and superconductivity", "method": {"name": "An attempt at harmonic phonons and their coupling to the electrons by linear response in r²SCAN, without spin–orbit coupling, and then at the isotropic Eliashberg equations, with an assumed μ* of 0.13, the conventional value (arXiv:cond-mat/9604124), which we take at the phonons' root mean square energy", "program": "dft"}, "notes": ["The DFT code relaxed the crystal again in r²SCAN, where its volume is the same. Linear response gave its harmonic phonons and their coupling to the electrons, on a mesh that stands for a supercell 12 Å wide. The electrons' smearing of 0.4 eV, with which the phonons were calculated, can hide a weak charge-density wave. For the sums over the Fermi surface, the phonons and their coupling were interpolated onto a much denser mesh."], "caution": "Some of these results are doubtful; see the notes after them.", "structure": {"cell": {"a": 12.017}, "sites": [["Zr", "24e", 0.3081, 0, 0], ["Ni", "4a", 0, 0, 0], ["Ni", "24d", 0, 0.25, 0.25], ["Al", "32f", 0.1191, 0.1191, 0.1191], ["Al", "32f", 0.333, 0.333, 0.333]], "relaxed_in": "r²SCAN", "starting_structure": "a calculated one from the Materials Project"}, "values": {"electron_phonon_coupling_lambda": null, "superconducting_temperature_K": null}, "ground_state": {"method": "r²SCAN", "program": "dft", "energy_above_hull_meV_per_atom": 0, "magnetic_order": "none"}, "notes_on_the_results": {"notes": ["No value is given. Its Fermi surface has features that are too fine for the mesh. There were 2 runs, in which the phonons' mesh, the k-points and the Fermi surface's mesh stood for supercells of the following widths. At 12, 36 and 96 Å, the Fermi surface wasn't well resolved, and λ was 0.52. At 12, 36 and 144 Å, the same happened. No larger mesh was tried, by our limits on a calculation's memory and time.", "The run's numbers follow all the same. They may be far off.", "Coupling: λ = 0.52, with 0.43 states per eV per atom at r²SCAN's Fermi level. The phonons that couple have a logarithmic mean of 11.4 meV and a root mean square of 18.5 meV, so λ⟨ω²⟩ = 178 meV². That product goes inversely as the mass of the atoms that move, so it weighs light atoms most, and compares the strength of scattering only between crystals of like masses. The highest phonon is 50.2 meV.", "Phonons under 9.0 meV give half of λ. By wavevector, the 44% of the zone that couples most strongly gives half. The three lowest of the 87 branches give 55%. By the atoms that move, Zr gives 0.30, Ni gives 0.09 and Al gives 0.12.", "Transition: the isotropic Eliashberg equations give 0.96 K with an assumed repulsion of μ* = 0.13 at the phonons' root mean square energy, 1.6 K with 0.10 and 0.53 K with 0.16. McMillan's formula gives 1.2 K, and Allen and Dynes's 1.2 K.", "The anisotropic equations, which let the gap vary over the Fermi surface as it can in a clean crystal, and follow the density of states away from the Fermi level, give 1.5 K. At a quarter of that temperature, the middle 90% of the states at the Fermi level have gaps of 0.06 to 0.28 meV, a spread of 106% of their mean.", "The coupling makes the electrons 1 + λ = 1.52 times as heavy, and with that their heat capacity over the temperature is γ = 44.97 mJ/(mol K²) per formula unit. The bands alone give a plasma energy of E = 2.4 eV and a Fermi speed of v = 0.27 × 10⁶ m/s, in the mean over directions. Without defects, the London penetration depth is then ħc√(1 + λ)/E = 102 nm. Mitrović's fit gives a superconducting gap of Δ = 0.147 meV for the isotropic transition, and so a coherence length of ħv/(πΔ(1 + λ)) = 257 nm.", "With an eighth of the points on the mesh for the Fermi surface, λ comes out 3% lower, and the transition 0.1 K lower. The density of states on the mesh for the Fermi surface is 16% below the converged one, so λ is probably about as much too low. The figure that is given for the states at the Fermi level is the converged one, and not the mesh's. These numbers are from the run at 12, 36 and 144 Å. At q = (0.5, 0.5, 0.5) in the reciprocal axes of the cell that is given, where a distortion would double the primitive cell, the phonons are merely interpolated, so an instability there could be missed."], "on_the_method": {"known_error": "In our tests on 39 superconductors it gave 0.3 to 5.5 times the measured transition temperature, and typically 1.3 times, on 20 its λ was typically 1.5 times the value inferred from experiment, and a few metals that hardly superconduct, or don't, got transitions of up to 12 K. Those runs had passed the checks that this one failed."}}, "run_times": {"this_property": ["r²SCAN single point (29 atoms, 3×3×3 k-mesh): 8 s on 4 vCPUs (AMD EPYC).", "r²SCAN single point (29 atoms, 6×6×6 k-mesh): 9 s on 16 vCPUs (AMD EPYC).", "r²SCAN relaxation (29 atoms, 5×5×5 k-mesh, 2 steps): 7 s on 16 vCPUs (AMD EPYC).", "r²SCAN DFPT electron–phonon coupling with its ground state, Boltzmann resistivity and Eliashberg equations, 2 runs (29 atoms, 108 k-points, 4-point q-mesh): 6.3 h (2,048-point fine k- and q-mesh) and 6.5 h (6,912-point fine k- and q-mesh) on 60 vCPUs (Intel Xeon).", "Together these used 772 vCPU-hours."]}}